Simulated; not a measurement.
{"film": "amorphous In–Ga oxide (In:Ga = 1:1)", "defect": "one added H", "method": "Plane-wave PAW DFT in VASP 6.6.1, with the potentials In_d, Ga_d_GW, Zn, O and H, at 450 eV, in a periodic amorphous cell of about 72 metal atoms, made self-consistent at the one k-point (¼, ¼, ¼). Each run begins with a rough one in PBEsol, which in a charged cell gives a BRMIX warning, as it starts from neutral atoms. Every run is a single point at a structure that r²SCAN relaxed in our DFT code, in a cell that a learned potential had quenched. A defect's structure is a minimum from a search about one site. It needn't be the lowest there, nor its charge the stable one. The cell has one defect for about 100 O, and a uniform background cancels any charge. Its O are matched to the perfect film's by the least movement, which also names any vacant site, and a distance from the defect is from the nearest of that site and its H. r²SCAN and LAK are meta-GGAs, and HSE06 is a screened hybrid. A shift is a core electron's binding energy, as XPS sees it, less its element's mean in the perfect cell. An initial-state shift has no hole, and is that of the depth of r²SCAN's 1s level, for the metals too. A shift with the hole comes from the cost in total energy of taking an electron from one atom's O 1s, In 3d, Ga 2p or Zn 2p shell and out of the cell, while the valence electrons relax, without spin, and the atoms and the other core electrons are held. That cost less the 1s level's depth is set against its mean over eight O, or two atoms of that metal, drawn at random from the perfect cell, and the difference is added to the initial-state shift. A defect's cell is aligned with the perfect one on the levels of the half of the atoms that lie furthest from the defect. The atoms described are any hydroxyl's O, the nearest metal to any H on metal and, where electrons are trapped, the nearby metal or pair of metals whose spheres gain most s electrons in r²SCAN. Beside an H, those must also match the metals that hold the electrons in our DFT code. If that leaves no O or no metal, the most changed one is added, which is that within 4 Å whose 1s level the defect moves most, up or down. In, Ga and Zn count as bonded to O within 2.65, 2.35 and 2.5 Å, and to H within 2.45, 2.2 and 2.25, and H to O within 1.3.", "film's_making": "The film is modelled by 8 cubic, periodic and stoichiometric cells of 180 atoms, with no surface and no hydrogen of their own. A learned potential cooled each from a melt, at 10 K/ps from 1,900 to 700 K, at no pressure. r²SCAN relaxed the cells to zero pressure, though a cube keeps a shear stress of about 1 GPa, and aged them: it put a vacancy (neutral, and +2) or a proton at each O, or a hydride beside each metal atom, relaxed, undid that and relaxed again, and kept any form that was over 0.04 eV lower with no O–O or metal–metal bond. A wider search can still find lower ones. A sputtered or ALD film isn't made so, and its structure may differ.", "known_errors": "An initial-state shift can have the wrong sign beside a defect: in our first 450 or so defects, r²SCAN's hole added 0.4 to 1.0 eV at a hydroxyl, and took 0.3 to 1.0 eV from a metal with trapped electrons, 0.2 ± 0.1 from a hydride's metal and 0.1 ± 0.2 from an O beside a vacancy. Beside a charged defect that was alone, with no free carriers, the shifts would be roughly 0.2 eV higher for each positive charge and lower for each negative one, which can be 100% of them, and that isn't added. The few drawn atoms leave the zero of the shifts with a hole unsure by about 0.04 eV, or 8% of a shift of 0.5 eV. In five defects' cells, a cutoff of 600 eV or four k-points moved r²SCAN's shifts by at most 0.01 eV, or 2% of their mean size. Between gases, such shifts were within about 5% of those of PySCF with all electrons, though each metal had only two or three gases. No larger cell was tried, and no second code has repeated a film.", "lab_check": "Against hydroxyls' measured O 1s shifts in eight crystalline hydroxides and oxyhydroxides, r²SCAN's were 14% (0.16 eV) off on average, mostly too small, which passes our bar of 25%. LAK's and HSE06's were 12% off. In amorphous InGaZnO₄, ZnGa₂O₄ and ZnAl₂O₄, seven separations of O 1s from a metal's line, less the same in that metal's own oxide, were 92% (0.23 eV) off in r²SCAN, which misses that bar, though the sources themselves scatter by 0.1 to 0.3 eV. The shifts of metal–metal bonds in GaSe and InSe had the right sign and were 33% too small, but are too few for a test. No shift at a vacancy or a hydride was checked.", "series": "XPS shifts: added H atoms in amorphous In–Ga oxide (In:Ga = 1:1)", "cell": {"name": "cell 7, site 116", "atoms_with_no_defect": "In36 Ga36 O108", "side_Å": 13.26, "film's_density_g/cm³": 6.02}, "charge": "−1", "hydrogen_is": "H on metal", "atoms_within_4_Å_of_the_defect_or_described_below,_by_their_numbers_in_this_cell,_xyz_in_Å": "H 180: 0.00 0.00 0.00; In 15: -1.02 0.03 -1.50; In 26: 1.28 -1.82 -0.18; In 31: -1.40 -0.72 1.89; O 84: -0.59 -2.13 -1.09; O 116: 1.40 2.04 0.25; O 137: -2.21 0.86 0.80; O 142: 2.28 -0.37 -1.34; O 156: 0.18 -2.03 1.76; O 162: -0.36 1.33 2.62; O 106: -0.72 2.20 -1.88; Ga 60: 1.42 1.61 2.08; Ga 68: 0.23 3.15 -0.64; Ga 41: 2.95 1.31 -0.80; O 176: -0.14 -0.46 -3.36; Ga 39: -1.72 2.35 1.76; O 125: 2.07 0.00 2.75; O 85: -3.05 0.05 -1.72; O 96: 2.95 -1.85 1.14; O 124: -2.68 -2.32 1.34; In 4: 1.80 0.25 -3.39; O 150: -0.98 3.69 0.75; Ga 48: 1.66 -2.06 2.93; O 168: 2.28 2.09 -2.49", "about_this_form": ["This form came from a search for H on metal, which usually isn't the lowest at this charge: in r²SCAN a hydroxyl beside a metal–metal bond is often lower."], "atoms": [{"line": "O 1s of atom 137", "is": "the most changed O within 4 Å", "neighbours_(and_how_many_O_each_metal_has)": "Ga at 1.84 Å (4 O), In at 2.03 Å (6 O), In at 2.08 Å (5 O)", "from_the_defect_Å": 2.5, "in_the_perfect_film": "Ga at 1.89 Å (4 O), In at 2.12 Å (5 O), In at 2.12 Å (6 O), In at 2.49 Å (5 O)", "moved_from_there_Å": 0.32, "initial-state_shift_in_r²SCAN_eV": -0.01, "of_which_the_change_from_the_perfect_film_eV": -0.64, "shift_with_the_hole_eV": {"r²SCAN": 0.1, "LAK": 0.08, "HSE06": 0.1}}, {"line": "In 3d of atom 15", "is": "the nearest metal to an H on metal", "neighbours": "O at 2.04, 2.12, 2.22 and 2.24 Å; H at 1.81 Å; nearest metal In at 3.24 Å", "from_the_defect_Å": 1.81, "in_the_perfect_film": "O at 2.03, 2.10, 2.10, 2.13 and 2.49 Å; nearest metal In at 3.41 Å", "moved_from_there_Å": 0.14, "initial-state_shift_in_r²SCAN_eV": -0.16, "of_which_the_change_from_the_perfect_film_eV": -0.31, "shift_with_the_hole_eV": {"r²SCAN": -0.36, "LAK": -0.38, "HSE06": -0.39}}], "other_atoms_within_4_Å": {"columns": "the atom (and its neighbours), its distance from the defect in Å, its initial-state shift in r²SCAN, and the change in that from the perfect film, in eV", "rows": ["In 26 (5 O and 1 H, was 5 O) 2.23 -0.07 0.00", "In 31 (5 O) 2.46 -0.02 -0.07", "O 84 (In3) 2.47 -0.81 -0.54", "O 116 (Ga3) 2.49 -0.01 -0.17", "O 142 (In2Ga) 2.67 -0.52 -0.16", "O 156 (In2Ga) 2.69 -0.02 -0.02", "O 162 (In2Ga2) 2.96 0.21 0.02", "O 106 (In2Ga) 2.98 -0.35 -0.28", "Ga 60 (4 O) 2.99 0.08 0.00", "Ga 68 (4 O) 3.22 -0.12 -0.03", "Ga 41 (5 O) 3.33 -0.07 -0.05", "O 176 (In2Ga) 3.40 -0.07 -0.03", "Ga 39 (4 O) 3.40 0.27 -0.20", "O 125 (Ga3) 3.44 -0.20 0.04", "O 85 (In2Ga) 3.51 -0.45 -0.04", "O 96 (In2Ga2, was In2Ga) 3.67 -0.26 0.06", "O 124 (InGa2) 3.79 0.20 -0.16", "In 4 (5 O) 3.85 -0.26 -0.11", "O 150 (InGa2) 3.89 0.40 -0.09", "Ga 48 (6 O, was 5 O) 3.95 -0.05 -0.03", "O 168 (InGa2) 3.97 -0.40 -0.07"]}, "initial-state_shifts_in_r²SCAN_of_the_cell's_108_O": {"mean_change_from_the_perfect_film_of_the_14_within_4_Å_eV": -0.15, "greatest_eV": {"here": 1.09, "at_the_same_sites_in_the_perfect_film": 1.09}, "number_over_+0.8_eV": {"here": 3, "at_the_same_sites_in_the_perfect_film": 2}}, "rough_addition_to_the_shifts_beside_the_defect_if_it_were_alone,_with_no_background_or_free_carriers,_as_a_point_charge_in_the_film's_calculated_static_permittivity_eV": -0.2, "mean_seconds_for_one_hole_on_16_vCPUs,_with_the_last_two_starting_from_r²SCAN's_orbitals": {"the start in PBEsol": 233, "r²SCAN": 494, "LAK": 711, "HSE06": 2956}, "run_times": ["r²SCAN ground state, with core levels and field gradients, in VASP, 2 runs (180 to 181 atoms): 663 to 714 s each on 16 vCPUs (AMD EPYC).", "single points with a core hole in r²SCAN, then LAK, then HSE06, in VASP, 2 runs (181 atoms): 3,343 to 5,448 s each on 16 vCPUs (AMD EPYC).", "LAK ground state, with core levels and field gradients, in VASP (181 atoms): 916 s on 16 vCPUs (AMD EPYC).", "HSE06 ground state, with core levels and field gradients, in VASP (181 atoms): 2,102 s on 16 vCPUs (Intel Xeon)."]}